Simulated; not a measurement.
{"formula": "HoAu2In", "space_group": "Fm-3m", "property": "Bader charges", "method": {"name": "r²SCAN, with Bader's analysis of the density", "program": "our DFT code", "known_error": "In our tests on ten compounds of lanthanides with 4f in the core, our DFT code's charge on the lanthanide was 0.03 to 0.08 e higher than VASP's, and no other element's differed by more."}, "notes": ["A Bader charge is not an oxidation state: in a salt it's usually smaller, and in an alloy it also counts how the atoms share the space.", "Our own script averages the atoms' charges, and gives any maximum of the density on a bond between two like atoms of a non-metal or metalloid to those atoms.", "Electrons between the atoms, as in an electride, count as an atom's unless the density has a maximum there.", "The values leave out spin–orbit coupling.", "The remaining notes are on the crystal's structure and ground state.", "Ho is calculated as trivalent, with its 4f electrons held in the core, so their moment and levels are left out. Its PAW file is pslibrary's, regenerated with an added f projector that was set by agreement with VASP.", "The ground state's values with spin–orbit coupling are our DFT code's without it, plus the changes that VASP finds in r²SCAN, since our DFT code can't add it with our PAW files that hold 4f electrons in the core."], "structure": {"cell": {"a": 6.913}, "sites": [["Ho", "4a", 0, 0, 0], ["Au", "8c", 0.25, 0.25, 0.25], ["In", "4b", 0.5, 0.5, 0.5]], "relaxed_in": "r²SCAN", "starting_structure": "a measured one from the Crystallography Open Database"}, "values": {"mean_charges_e": {"Ho": 1.7, "Au": -1.07, "In": 0.44}, "mean_basin_volumes_Å3": {"Ho": 15.1, "Au": 24.3, "In": 18.9}}, "ground_state": {"method": "r²SCAN", "program": "our DFT code", "energy_above_hull_meV_per_atom": 0, "magnetic_order_without_4f_moments": "none"}, "run_times": {"this_property": ["Our DFT code, r²SCAN single point with Bader charges (4 atoms, 14×14×14 k-mesh): 11 s on 4 vCPUs (AMD EPYC)."]}}